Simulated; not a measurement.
{"series": "On the fivefold site of the (01-12) face of a trifluoride of corner-sharing octahedra, a metal atom takes 1 hfac in exchange for the surface's halide", "what_changes": "the compound", "about": "These values are gathered from the members' own records, and the series may have further members that aren't given here. A pair of members is compared in the methods that have both. The methods disagree on it if two put it in opposite orders, each by more than any stated margin, and it's otherwise too close to tell if one is within that margin. Signs are counted likewise. A percentage is null where the mean size is within the margin. Agreement between methods doesn't show that they're right.", "quantities": [{"quantity": "the energy to take up the last ligand from its acid, in eV", "methods_and_checks": ["A model of a step in thermal atomic layer etching. Materials and reagents are varied systematically, so this pair needn't be a known or workable etch. Each value is the energy of its equation's right side less the left, so a large positive one is a very unfavourable step. What isn't in square brackets is a gas. Each gas is the one written molecule, though some would condense or form dimers, as those of Al and Ga do strongly. Plane-wave PAW DFT, with no zero-point terms. Learned potentials proposed the structures, r²SCAN+rVV10 converged them, and any other method is a single point on those. RPBE has no dispersion term, so can put a state that dispersion binds, as it does a large adsorbed molecule, far too high. This sort missed our check against the temperatures at which chlorosilanes and TiCl₄ begin to etch fluoride powders, which tests only an order. Over 17 cases, the energy of an atom's whole removal from one flat face in r²SCAN+rVV10 put 28 of 38 like pairs (74%) in the measured order, where the mark was 75% and chance gives 50%. Those cases rest on seven slabs, and no other ligand or sort of surface was tested. With two or more ligands on the atom, one search alone can miss a far lower form. "], "members": [{"member": "AlF₃", "note": "[surface] + Hhfac → [Al with 1 hfac] + HF. hfac is hexafluoroacetylacetonate.", "r²SCAN+rVV10": -1.25, "HSE06-D3(BJ)": -0.93, "rev-vdW-DF2": -0.86, "RPBE": 0.42, "ωB97M-V": -1.21}, {"member": "CrF₃", "note": "[surface] + Hhfac → [Cr with 1 hfac] + HF. hfac is hexafluoroacetylacetonate. HSE06-D3(BJ) and rev-vdW-DF2 are less sure here. Its own record lists a doubt.", "r²SCAN+rVV10": -1.61, "HSE06-D3(BJ)": -1.24, "rev-vdW-DF2": -1.24, "RPBE": 0.04, "ωB97M-V": -1.57}, {"member": "FeF₃", "note": "[surface] + Hhfac → [Fe with 1 hfac] + HF. hfac is hexafluoroacetylacetonate. HSE06-D3(BJ) is less sure here.", "r²SCAN+rVV10": -0.93, "HSE06-D3(BJ)": -0.44, "rev-vdW-DF2": -0.51, "RPBE": 0.76, "ωB97M-V": -0.9}, {"member": "GaF₃", "note": "[surface] + Hhfac → [Ga with 1 hfac] + HF. hfac is hexafluoroacetylacetonate.", "r²SCAN+rVV10": -1.05, "HSE06-D3(BJ)": -0.7, "rev-vdW-DF2": -0.6, "RPBE": 0.67, "ωB97M-V": -1.02}], "agreement": {"margin": 0.03, "all methods but RPBE": {"on_each_member's_sign": {"agree": 4, "disagree": 0}, "on_each_pair's_order": {"agree": 6, "disagree": 0}}, "all methods": {"on_each_member's_sign": {"agree": 0, "disagree": 4}, "on_each_pair's_order": {"agree": 6, "disagree": 0}}, "HSE06-D3(BJ) against r²SCAN+rVV10": {"on_each_member's_sign": {"agree": 4, "disagree": 0}, "on_each_pair's_order": {"agree": 6, "disagree": 0}, "mean_difference": 0.383, "mean_absolute_difference_as_percent_of_the_mean_size": 31.6, "mean_absolute_difference_in_changes_between_members_as_percent_of_their_mean_size": 23.7}, "rev-vdW-DF2 against r²SCAN+rVV10": {"on_each_member's_sign": {"agree": 4, "disagree": 0}, "on_each_pair's_order": {"agree": 6, "disagree": 0}, "mean_difference": 0.408, "mean_absolute_difference_as_percent_of_the_mean_size": 33.7, "mean_absolute_difference_in_changes_between_members_as_percent_of_their_mean_size": 12.1}, "ωB97M-V against r²SCAN+rVV10": {"on_each_member's_sign": {"agree": 4, "disagree": 0}, "on_each_pair's_order": {"agree": 6, "disagree": 0}, "mean_difference": 0.035, "mean_absolute_difference_as_percent_of_the_mean_size": 2.9, "mean_absolute_difference_in_changes_between_members_as_percent_of_their_mean_size": 1.8}, "RPBE against r²SCAN+rVV10": {"on_each_member's_sign": {"agree": 0, "disagree": 4}, "on_each_pair's_order": {"agree": 6, "disagree": 0}, "mean_difference": 1.68, "mean_absolute_difference_as_percent_of_the_mean_size": 139.0, "mean_absolute_difference_in_changes_between_members_as_percent_of_their_mean_size": 10.3}}}, {"quantity": "the energy for the atom to leave with its ligands, in eV", "methods_and_checks": ["A model of a step in thermal atomic layer etching. Materials and reagents are varied systematically, so this pair needn't be a known or workable etch. Each value is the energy of its equation's right side less the left, so a large positive one is a very unfavourable step. What isn't in square brackets is a gas. Each gas is the one written molecule, though some would condense or form dimers, as those of Al and Ga do strongly. Plane-wave PAW DFT, with no zero-point terms. Learned potentials proposed the structures, r²SCAN+rVV10 converged them, and any other method is a single point on those. RPBE has no dispersion term, so can put a state that dispersion binds, as it does a large adsorbed molecule, far too high. This sort missed our check against the temperatures at which chlorosilanes and TiCl₄ begin to etch fluoride powders, which tests only an order. Over 17 cases, the energy of an atom's whole removal from one flat face in r²SCAN+rVV10 put 28 of 38 like pairs (74%) in the measured order, where the mark was 75% and chance gives 50%. Those cases rest on seven slabs, and no other ligand or sort of surface was tested. With two or more ligands on the atom, one search alone can miss a far lower form. "], "members": [{"member": "AlF₃", "note": "[Al with 1 hfac] → [vacancy] + AlF₂(hfac). In r²SCAN+rVV10 the vacancy can heal by 0.7 eV.", "r²SCAN+rVV10": 6.0, "HSE06-D3(BJ)": 5.23, "rev-vdW-DF2": 4.82, "RPBE": 2.17, "ωB97M-V": 5.74}, {"member": "CrF₃", "note": "[Cr with 1 hfac] → [vacancy] + CrF₂(hfac). In r²SCAN+rVV10 the vacancy can heal by 1.5 eV. HSE06-D3(BJ) and rev-vdW-DF2 are less sure here. Its own record lists a doubt. ", "r²SCAN+rVV10": 7.2, "HSE06-D3(BJ)": 6.6, "rev-vdW-DF2": 5.71, "RPBE": 2.93}, {"member": "FeF₃", "note": "[Fe with 1 hfac] → [vacancy] + FeF₂(hfac). In r²SCAN+rVV10 the vacancy can heal by 0.5 eV. HSE06-D3(BJ) is less sure here.", "r²SCAN+rVV10": 4.98, "HSE06-D3(BJ)": 3.99, "rev-vdW-DF2": 3.7, "RPBE": 1.26, "ωB97M-V": 4.95}, {"member": "GaF₃", "note": "[Ga with 1 hfac] → [vacancy] + GaF₂(hfac). In r²SCAN+rVV10 the vacancy can heal by 1.1 eV.", "r²SCAN+rVV10": 4.95, "HSE06-D3(BJ)": 4.11, "rev-vdW-DF2": 3.65, "RPBE": 1.11, "ωB97M-V": 4.72}], "agreement": {"margin": 0.03, "all methods but RPBE": {"on_each_member's_sign": {"agree": 4, "disagree": 0}, "on_each_pair's_order": {"agree": 5, "disagree": 1}}, "all methods": {"on_each_member's_sign": {"agree": 4, "disagree": 0}, "on_each_pair's_order": {"agree": 5, "disagree": 1}}, "HSE06-D3(BJ) against r²SCAN+rVV10": {"on_each_member's_sign": {"agree": 4, "disagree": 0}, "on_each_pair's_order": {"agree": 5, "disagree": 0, "too_close_to_tell": 1}, "mean_difference": -0.8, "mean_absolute_difference_as_percent_of_the_mean_size": 13.8, "mean_absolute_difference_in_changes_between_members_as_percent_of_their_mean_size": 16.0}, "rev-vdW-DF2 against r²SCAN+rVV10": {"on_each_member's_sign": {"agree": 4, "disagree": 0}, "on_each_pair's_order": {"agree": 5, "disagree": 0, "too_close_to_tell": 1}, "mean_difference": -1.31, "mean_absolute_difference_as_percent_of_the_mean_size": 22.7, "mean_absolute_difference_in_changes_between_members_as_percent_of_their_mean_size": 12.2}, "ωB97M-V against r²SCAN+rVV10": {"on_each_member's_sign": {"agree": 3, "disagree": 0}, "on_each_pair's_order": {"agree": 2, "disagree": 0, "too_close_to_tell": 1}, "mean_difference": -0.173, "mean_absolute_difference_as_percent_of_the_mean_size": 3.3, "mean_absolute_difference_in_changes_between_members_as_percent_of_their_mean_size": 21.9}, "RPBE against r²SCAN+rVV10": {"on_each_member's_sign": {"agree": 4, "disagree": 0}, "on_each_pair's_order": {"agree": 5, "disagree": 0, "too_close_to_tell": 1}, "mean_difference": -3.92, "mean_absolute_difference_as_percent_of_the_mean_size": 67.7, "mean_absolute_difference_in_changes_between_members_as_percent_of_their_mean_size": 21.4}}}, {"quantity": "the energy of the whole removal from this site, in eV", "methods_and_checks": ["A model of a step in thermal atomic layer etching. Materials and reagents are varied systematically, so this pair needn't be a known or workable etch. Each value is the energy of its equation's right side less the left, so a large positive one is a very unfavourable step. What isn't in square brackets is a gas. Each gas is the one written molecule, though some would condense or form dimers, as those of Al and Ga do strongly. Plane-wave PAW DFT, with no zero-point terms. Learned potentials proposed the structures, r²SCAN+rVV10 converged them, and any other method is a single point on those. RPBE has no dispersion term, so can put a state that dispersion binds, as it does a large adsorbed molecule, far too high. This sort missed our check against the temperatures at which chlorosilanes and TiCl₄ begin to etch fluoride powders, which tests only an order. Over 17 cases, the energy of an atom's whole removal from one flat face in r²SCAN+rVV10 put 28 of 38 like pairs (74%) in the measured order, where the mark was 75% and chance gives 50%. Those cases rest on seven slabs, and no other ligand or sort of surface was tested. With two or more ligands on the atom, one search alone can miss a far lower form. "], "members": [{"member": "AlF₃", "note": "[surface] + Hhfac → [vacancy] + AlF₂(hfac) + HF. In r²SCAN+rVV10 the vacancy can heal by 0.7 eV.", "r²SCAN+rVV10": 4.75, "HSE06-D3(BJ)": 4.3, "rev-vdW-DF2": 3.95, "RPBE": 2.58, "ωB97M-V": 4.53}, {"member": "CrF₃", "note": "[surface] + Hhfac → [vacancy] + CrF₂(hfac) + HF. In r²SCAN+rVV10 the vacancy can heal by 1.5 eV. HSE06-D3(BJ) and rev-vdW-DF2 are less sure here. Its own record lists a doubt. ", "r²SCAN+rVV10": 5.6, "HSE06-D3(BJ)": 5.35, "rev-vdW-DF2": 4.47, "RPBE": 2.97}, {"member": "FeF₃", "note": "[surface] + Hhfac → [vacancy] + FeF₂(hfac) + HF. In r²SCAN+rVV10 the vacancy can heal by 0.5 eV. HSE06-D3(BJ) is less sure here.", "r²SCAN+rVV10": 4.05, "HSE06-D3(BJ)": 3.55, "rev-vdW-DF2": 3.19, "RPBE": 2.02, "ωB97M-V": 4.05}, {"member": "GaF₃", "note": "[surface] + Hhfac → [vacancy] + GaF₂(hfac) + HF. In r²SCAN+rVV10 the vacancy can heal by 1.1 eV.", "r²SCAN+rVV10": 3.9, "HSE06-D3(BJ)": 3.41, "rev-vdW-DF2": 3.05, "RPBE": 1.78, "ωB97M-V": 3.71}], "agreement": {"margin": 0.03, "all methods but RPBE": {"on_each_member's_sign": {"agree": 4, "disagree": 0}, "on_each_pair's_order": {"agree": 6, "disagree": 0}}, "all methods": {"on_each_member's_sign": {"agree": 4, "disagree": 0}, "on_each_pair's_order": {"agree": 6, "disagree": 0}}, "HSE06-D3(BJ) against r²SCAN+rVV10": {"on_each_member's_sign": {"agree": 4, "disagree": 0}, "on_each_pair's_order": {"agree": 6, "disagree": 0}, "mean_difference": -0.422, "mean_absolute_difference_as_percent_of_the_mean_size": 9.2, "mean_absolute_difference_in_changes_between_members_as_percent_of_their_mean_size": 13.6}, "rev-vdW-DF2 against r²SCAN+rVV10": {"on_each_member's_sign": {"agree": 4, "disagree": 0}, "on_each_pair's_order": {"agree": 6, "disagree": 0}, "mean_difference": -0.91, "mean_absolute_difference_as_percent_of_the_mean_size": 19.9, "mean_absolute_difference_in_changes_between_members_as_percent_of_their_mean_size": 17.2}, "ωB97M-V against r²SCAN+rVV10": {"on_each_member's_sign": {"agree": 3, "disagree": 0}, "on_each_pair's_order": {"agree": 3, "disagree": 0}, "mean_difference": -0.137, "mean_absolute_difference_as_percent_of_the_mean_size": 3.2, "mean_absolute_difference_in_changes_between_members_as_percent_of_their_mean_size": 25.9}, "RPBE against r²SCAN+rVV10": {"on_each_member's_sign": {"agree": 4, "disagree": 0}, "on_each_pair's_order": {"agree": 6, "disagree": 0}, "mean_difference": -2.24, "mean_absolute_difference_as_percent_of_the_mean_size": 48.9, "mean_absolute_difference_in_changes_between_members_as_percent_of_their_mean_size": 31.9}}}, {"quantity": "the energy of the whole removal from the bulk crystal, in eV", "methods_and_checks": ["A model of a step in thermal atomic layer etching. Materials and reagents are varied systematically, so this pair needn't be a known or workable etch. Each value is the energy of its equation's right side less the left, so a large positive one is a very unfavourable step. What isn't in square brackets is a gas. Each gas is the one written molecule, though some would condense or form dimers, as those of Al and Ga do strongly. Plane-wave PAW DFT, with no zero-point terms. Learned potentials proposed the structures, r²SCAN+rVV10 converged them, and any other method is a single point on those. RPBE has no dispersion term, so can put a state that dispersion binds, as it does a large adsorbed molecule, far too high. This sort missed our check against the temperatures at which chlorosilanes and TiCl₄ begin to etch fluoride powders, which tests only an order. Over 17 cases, the energy of an atom's whole removal from one flat face in r²SCAN+rVV10 put 28 of 38 like pairs (74%) in the measured order, where the mark was 75% and chance gives 50%. Those cases rest on seven slabs, and no other ligand or sort of surface was tested. With two or more ligands on the atom, one search alone can miss a far lower form. "], "members": [{"member": "AlF₃", "note": "[Al's share of the crystal] + Hhfac → AlF₂(hfac) + HF.", "r²SCAN+rVV10": 2.48, "HSE06-D3(BJ)": 2.2, "rev-vdW-DF2": 2.03, "RPBE": 1.16, "ωB97M-V": 2.32}, {"member": "CrF₃", "note": "[Cr's share of the crystal] + Hhfac → CrF₂(hfac) + HF. Its own record lists a doubt.", "r²SCAN+rVV10": 3.11, "HSE06-D3(BJ)": 2.85, "rev-vdW-DF2": 2.37, "RPBE": 1.45, "ωB97M-V": 3.13}, {"member": "FeF₃", "note": "[Fe's share of the crystal] + Hhfac → FeF₂(hfac) + HF.", "r²SCAN+rVV10": 2.12, "HSE06-D3(BJ)": 1.78, "rev-vdW-DF2": 1.54, "RPBE": 0.72, "ωB97M-V": 2.1}, {"member": "GaF₃", "note": "[Ga's share of the crystal] + Hhfac → GaF₂(hfac) + HF.", "r²SCAN+rVV10": 2.07, "HSE06-D3(BJ)": 1.71, "rev-vdW-DF2": 1.53, "RPBE": 0.64, "ωB97M-V": 1.92}], "agreement": {"margin": 0.03, "all methods but RPBE": {"on_each_member's_sign": {"agree": 4, "disagree": 0}, "on_each_pair's_order": {"agree": 5, "disagree": 0, "too_close_to_tell": 1}}, "all methods": {"on_each_member's_sign": {"agree": 4, "disagree": 0}, "on_each_pair's_order": {"agree": 5, "disagree": 0, "too_close_to_tell": 1}}, "HSE06-D3(BJ) against r²SCAN+rVV10": {"on_each_member's_sign": {"agree": 4, "disagree": 0}, "on_each_pair's_order": {"agree": 6, "disagree": 0}, "mean_difference": -0.31, "mean_absolute_difference_as_percent_of_the_mean_size": 12.7, "mean_absolute_difference_in_changes_between_members_as_percent_of_their_mean_size": 10.3}, "rev-vdW-DF2 against r²SCAN+rVV10": {"on_each_member's_sign": {"agree": 4, "disagree": 0}, "on_each_pair's_order": {"agree": 5, "disagree": 0, "too_close_to_tell": 1}, "mean_difference": -0.577, "mean_absolute_difference_as_percent_of_the_mean_size": 23.6, "mean_absolute_difference_in_changes_between_members_as_percent_of_their_mean_size": 26.1}, "ωB97M-V against r²SCAN+rVV10": {"on_each_member's_sign": {"agree": 4, "disagree": 0}, "on_each_pair's_order": {"agree": 6, "disagree": 0}, "mean_difference": -0.0775, "mean_absolute_difference_as_percent_of_the_mean_size": 3.6, "mean_absolute_difference_in_changes_between_members_as_percent_of_their_mean_size": 19.3}, "RPBE against r²SCAN+rVV10": {"on_each_member's_sign": {"agree": 4, "disagree": 0}, "on_each_pair's_order": {"agree": 6, "disagree": 0}, "mean_difference": -1.45, "mean_absolute_difference_as_percent_of_the_mean_size": 59.4, "mean_absolute_difference_in_changes_between_members_as_percent_of_their_mean_size": 30.2}}}]}